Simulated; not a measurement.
{"formula": "BaZnIn2Al", "space_group": "I-4m2", "property": "relaxed structure and formation energy", "method": {"name": "r²SCAN", "program": "dft", "known_error": "On alloys and other crystals with few anions or none in our tests, it missed measured formation enthalpies by 0.05 eV per atom and volumes by 1.5% on average. Its competing phases and elements may have used any of our builds. Put on one zero, their energies agreed within 0.13 meV per atom in nine of ten, but about one magnetic run in fifty ended in another state."}, "notes": ["A learned potential took the relaxation's first steps, and DFT finished it. No distortion of lower symmetry was looked for, except any that an order of spins or orbitals brings, so the crystal may be unstable against one.", "The hull is built from a list of measured and predicted phases of these elements, in the same method. Most of those were relaxed by a learned potential and then loosely by DFT, which in a few left the potential's cell as it was.", "The states at the Fermi level are averaged over about 0.1 eV.", "Our list of phases has no other structure of this formula, so none was compared."], "caution": "Some of these results are doubtful; see the notes after them.", "structure": {"cell": {"a": 4.701, "c": 11.86}, "sites": [["Ba", "2a", 0, 0, 0], ["Zn", "2c", 0, 0.5, 0.25], ["In", "4e", 0, 0, 0.3769], ["Al", "2d", 0, 0.5, 0.75]], "relaxed_in": "r²SCAN", "before_relaxation": {"source": "a calculated one from the Alexandria database", "space_group": "I-4m2", "cell": {"a": 4.766, "c": 11.822}, "sites": [["Ba", "2a", 0, 0, 0], ["Zn", "2c", 0, 0.5, 0.25], ["In", "4e", 0, 0, 0.3765], ["Al", "2d", 0, 0.5, 0.75]]}}, "values": {"formation_energy_eV_per_atom": -0.377, "energy_above_hull_meV_per_atom": 44, "cohesive_energy_eV_per_atom": 2.76, "band_gap_eV": 0.0, "states_at_fermi_level_per_eV_per_atom": 0.36, "unenhanced_sommerfeld_coefficient_mJ_per_K2_per_mol_of_atoms": 0.85, "density_g_per_cm3": 5.82, "volume_Å3_per_atom": 26.21, "magnetic_order": "none", "dimensions_of_bonding": 3, "is_polar": false, "nearest_neighbours_Å": {"In–Al": 2.79, "Zn–In": 2.79, "Ba–In": 3.63}, "neighbours": {"Ba": "8 In at 3.63 Å, 4 Zn at 3.78 Å and 4 Al at 3.78 Å", "Zn": "4 In at 2.79 Å, 4 Al at 3.32 Å and 4 Ba at 3.78 Å", "In": "2 Zn at 2.79 Å, 2 Al at 2.79 Å, 1 In at 2.92 Å and 4 Ba at 3.63 Å", "Al": "4 In at 2.79 Å, 4 Zn at 3.32 Å and 4 Ba at 3.78 Å [distorted cuboctahedron]"}, "lowest_mixture_of_other_formulas": [{"formula": "BaZnIn3", "space_group": "I4mm", "share_of_atoms": 0.567, "formation_energy_eV_per_atom": -0.479, "structure_is_from": "the Materials Project"}, {"formula": "BaAl4", "space_group": "I4/mmm", "share_of_atoms": 0.25, "formation_energy_eV_per_atom": -0.28, "structure_is_from": "the Materials Project"}, {"formula": "BaZn13", "space_group": "Fm-3c", "share_of_atoms": 0.093, "formation_energy_eV_per_atom": -0.216, "structure_is_from": "the Materials Project"}, {"formula": "BaIn2", "space_group": "Imma", "share_of_atoms": 0.09, "formation_energy_eV_per_atom": -0.655, "structure_is_from": "the Materials Project"}], "energy_above_that_mixture_meV_per_atom": 44}, "notes_on_the_results": {"notes": ["In a separate calculation of its elastic constants at 0 K, a strain lowered the structure's energy, so it came out mechanically unstable. These values are for it undistorted.", "The formation energy is relative to bcc Ba, hcp Zn, tetragonal In and fcc Al.", "No moments survive from a start with parallel spins."]}, "run_times": {"relaxation_and_ground_state": ["The learned potential PET-MAD, first guess at the structure, which DFT may not use (5 atoms): 9 s on 4 vCPUs (AMD EPYC).", "r²SCAN single point, 4 runs (5 atoms): from 6 s (243 k-points, light settings) to 13 s (864 k-points) on 4 vCPUs (AMD EPYC), summing to 36 s.", "r²SCAN relaxation (5 atoms, 288 k-points, 4 steps): 13 s on 4 vCPUs (AMD EPYC).", "r²SCAN relaxation (5 atoms, 864 k-points, 4 steps): 10 s on 16 vCPUs (AMD EPYC).", "r²SCAN single point with band energies (5 atoms, 400 k-points, bands at 153 k-points): 16 s on 4 vCPUs (AMD EPYC).", "Together these used 7.6 vCPU-minutes."]}}